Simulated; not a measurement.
{"formula": "Sr4InGa", "space_group": "P-1", "property": "orbital make-up of the electronic states", "method": {"name": "r²SCAN, with Löwdin's projections of the states", "program": "our DFT code", "known_error": "In our tests on 61 crystals, our DFT code and VASP agreed within 0.05 eV on a centre and 1 point on a share nine times in ten, but another choice of orbitals often changes a share by 10 to 60% of itself, and typically moves a centre by 0.1 eV, or by 0.3 for an early metal's d and 0.7 for a metal's p."}, "notes": ["Our DFT code projects the states on free atoms' orbitals, made orthogonal by Löwdin's method, and our own script averages over energy, so counts and shares are approximate.", "A shell's centre is the mean energy of the middle 80% of its filled states, over all its element's atoms, and its marks are the means around their 10% and 90% points. Its count includes its share of the bonds, so a formally empty shell has one too.", "Energies are from the Fermi level, and states are counted down to −17 eV. A shell may have gaps between its marks, so its centre is a mean and needn't be a level. Weight in a distant band can pull a mark far out, and the centre too.", "Densities of states are of both spins, and are converged to about 5%, except beside narrow peaks and in dips. Those at the Fermi level are averaged over about 0.1 eV, so beside a steep edge they take in its tail.", "The rest of the states lies in shells that aren't named, such as most elements' outer s, or in no orbital, as between the atoms. Most metals' empty p shells aren't projected on, so their neighbours' counts and shares take in part of that weight.", "The empty d shell of Sr is projected on for the shares, and not for the counts.", "The d shell of Sr is wide enough to take in part of the neighbours' states, so its weight at the Fermi level can be too high.", "These states are calculated without spin–orbit coupling, which would split In 5p."], "caution": "The crystal's structure or ground state is in some doubt; see the notes after the results.", "values": {"filled_shells": {"In 5s": {"electrons_per_atom": 1.7, "centre_eV": -5.06, "lower_mark_eV": -5.4, "upper_mark_eV": -3.3}, "In 5p": {"electrons_per_atom": 3.6, "centre_eV": -0.83, "lower_mark_eV": -2.0, "upper_mark_eV": -0.2}, "Ga 4s": {"electrons_per_atom": 1.5, "centre_eV": -5.71, "lower_mark_eV": -7.0, "upper_mark_eV": -3.1}, "Ga 4p": {"electrons_per_atom": 3.2, "centre_eV": -1.14, "lower_mark_eV": -3.4, "upper_mark_eV": -0.2}}, "states_at_the_fermi_level_per_eV_per_atom": 0.44, "mean_states_per_eV_per_atom_in_ranges_from_the_fermi_level": {"−1.5 to 0 eV": 0.78, "−0.3 to 0 eV": 0.88, "0 to 0.3 eV": 0.59, "0 to 1.5 eV": 0.82}, "shares_at_the_fermi_level_percent": {"Sr 4d": 49, "In 5p": 24, "Ga 4p": 17, "the rest": 9}, "states_at_the_fermi_level_per_eV_per_atom_of_its_element": {"Sr 4d": 0.32, "In 5s": 0.012, "In 5p": 0.62, "Ga 4s": 0.008, "Ga 4p": 0.46}}, "structure": {"cell": {"a": 6.999, "b": 8.758, "c": 9.35, "alpha": 113.95, "beta": 102.38, "gamma": 101.97}, "sites": [["Sr", "2i", 0.0354, 0.3537, 0.2533], ["Sr", "2i", 0.1972, 0.8659, 0.3196], ["Sr", "2i", 0.3869, 0.3946, 0.6725], ["Sr", "2i", 0.4032, 0.1735, 0.9496], ["In", "2i", 0.4024, 0.7773, 0.6438], ["Ga", "2i", 0.1784, 0.49, 0.9954]], "relaxed_in": "r²SCAN", "starting_structure": "a calculated one from the Alexandria database"}, "ground_state": {"method": "r²SCAN", "program": "our DFT code", "energy_above_hull_meV_per_atom": 47, "magnetic_order": "ferrimagnetic"}, "notes_on_the_results": {"notes": ["Within 1.5 eV of the Fermi level the density of states, per eV and atom and averaged over about 0.1 eV, is highest (1.26) at −0.30 eV. It stays above half of that from −1.03 to −0.08 eV. Within 1.5 eV of the Fermi level it is lowest (0.32) at the lower end of that range.", "The remaining notes are on the crystal's structure and ground state.", "The crystal's relaxation began in space group C2/c with 12 atoms in the primitive cell, and didn't keep that symmetry.", "DFT often gives a metal weak moments that the real one lacks, so this one's may not be real."]}, "run_times": {"this_property": ["Our DFT code, r²SCAN single point with density of states, 2 runs (24 atoms, 75 k-points, 360-point k-mesh for the density of states, spin-polarised): 16 to 18 min each on 16 vCPUs (AMD EPYC).", "Of these, the runs added for the analysis of the shells (methods run: r²SCAN) used 4.2 vCPU-hours.", "Of these, the runs added for the analysis of the Fermi level (methods run: r²SCAN) used 4.8 vCPU-hours.", "A calculation may also rest on runs that weren't added for it."]}}